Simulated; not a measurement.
{"formula": "ScPd6Ag", "space_group": "P4/mmm", "property": "optical response and colour of a metal", "method": {"name": "r²SCAN", "program": "dft", "known_error": "In our tests on 21 metals, its reflectance near 633 nm missed the measured one by 4 percentage points in the median, but by 19 to 28 in copper, TiN and AuAl₂, and in an earlier test by 38 in VN."}, "notes": ["The spectrum is that of independent particles, without local fields or spin–orbit coupling. The free electrons' damping isn't calculated, but taken as 0.1 eV. The transitions between bands are smeared by 0.1 eV, and their lifetimes, which would smooth peaks and dips, are left out.", "A reflectance is a flat surface's at normal incidence, and the colour is that of its mirror reflection in daylight. They and ε are means over polarisations. The film is free-standing and has that mean ε, and the sunlight is AM1.5G. The sphere is far smaller than the wavelength, and a value for a range is a mean over photon energy. The dip is the lowest clear local minimum from 390 to 750 nm, and its place is only rough.", "The lowest plasmon is taken as the first energy at which ε₁ rises through zero with an ε₂ under 2, or under 5 if that zero is sharp. The strongest peak of energy loss can lie far higher. Over 8 eV ε₁ often grazes zero, so the plasmon can be many eV wide, and another zero could have counted. Its energy hasn't been tested against measurement."], "values": {"unscreened_plasma_energy_of_free_electrons_eV": 4.71, "least_unscreened_plasma_energy_over_polarisations_eV": 4.34, "polarisation_of_plasmon_and_onset": "across c", "lowest_plasmon_eV": 8.5, "interband_onset_eV": null, "reflectance_percent": {"450 nm": 65, "550 nm": 55, "633 nm": 49, "650 nm": 50}, "permittivity_at_633_nm": {"ε1": 2.6, "ε2": 17}, "dip_in_reflectance": {"wavelength_nm": 620, "reflectance_percent": 49}, "interband_ε2": {"0.5 eV": 91, "0.75 eV": 45, "1 eV": 27, "1.25 eV": 22, "1.5 eV": 18, "2 eV": 18, "3 eV": 12, "5 eV": 5.7}, "colour_CIELAB": {"L*": 79, "a*": -2, "b*": -9, "C*": 9}, "sunlight_absorbed_by_an_opaque_piece_percent": 38, "daylight_through_a_10_nm_film_percent": 19, "width_of_hyperbolic_range_eV": 0.0, "absorption_of_a_small_sphere_in_water_um2_per_um3": {"400 to 700 nm": 13, "700 to 1350 nm": 6.2}, "mean_interband_ε2_from_800_to_2500_nm": 36}, "structure": {"cell": {"a": 3.959, "c": 7.963}, "sites": [["Sc", "1a", 0, 0, 0], ["Pd", "1c", 0.5, 0.5, 0], ["Pd", "1d", 0.5, 0.5, 0.5], ["Pd", "4i", 0, 0.5, 0.2476], ["Ag", "1b", 0, 0, 0.5]], "relaxed_in": "r²SCAN", "starting_structure": "a calculated one from the Alexandria database"}, "ground_state": {"method": "r²SCAN", "program": "dft", "energy_above_hull_meV_per_atom": 24, "magnetic_order": "none"}, "notes_on_the_results": {"notes": ["The free electrons' plasma energy is 4.71 eV (4.9 across c and 4.3 along c). The plasmon is given for light polarised across c, where the crystal conducts best. That polarisation's ε₁ first rises through zero at 1.87 eV, but with an ε₂ of 17 that is too damped to count as a plasmon. The lowest zero that is sharp, or has little loss, is the plasmon at 8.50 eV.", "Up to 8 eV, the mean ε₂ of the transitions between bands has a local peak of 25 at 2.4 eV. For light polarised across c, the ε₂ of the transitions between bands is already over 1 at 0.3 eV, the lowest energy that is looked at, so no onset is given. A clear window, in which it stays under 1 just above the plasmon, is looked for only where the plasmon lies under 5 eV.", "Between 0.5 and 5 eV, a small sphere of it in water absorbs with its most prominent peak at 1.88 eV, where its cross-section for each volume is 11 μm² per μm³ and ε is 0.09 + 17i for the polarisation that absorbs most. By 5 eV that cross-section has risen further, to 93. The sphere's plasmon needs ε₁ near −3.5 and a small ε₂.", "From 1.49 eV to 1.87 eV, ε₁ is negative for one polarisation and positive for another, and that is the widest of several such stretches. But to count as hyperbolic it has to be larger in size than ε₂ in both, and no such range is 0.05 eV wide. Within that stretch it comes nearest at 1.60 eV, where ε is −5.0 + 18i across c and 2.8 + 21i along c."]}, "run_times": {"this_property": ["r²SCAN single point with independent-particle optics (8 atoms, 486 k-points, 145 bands, k·p interpolation between the k-points): 90 s on 4 vCPUs (AMD EPYC)."]}}